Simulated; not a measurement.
{"formula": "ScNi4Pd", "space_group": "F-43m", "property": "magnetic moments under pressure", "method": {"name": "r²SCAN, from cells of slightly less and more volume with the shape and atoms relaxed, at 0 K", "program": "dft", "known_error": "In our tests of r²SCAN on three strongly magnetic metals, the net moment's fall with pressure was within 12% of the measured one in two of them, but three times too small in YFe₂, and in 29 crystals whose d ln m/d ln V was 1 or more, another meta-GGA found no magnetic order in half, and typically differed by a factor of two in the rest."}, "notes": ["The remaining notes are on the crystal's structure and ground state.", "r²SCAN can give a metal moments that are too large, or that the real one lacks, and can choose the wrong order."], "structure": {"cell": {"a": 6.721}, "sites": [["Sc", "4a", 0, 0, 0], ["Ni", "16e", 0.6243, 0.6243, 0.6243], ["Pd", "4c", 0.25, 0.25, 0.25]], "relaxed_in": "r²SCAN", "starting_structure": "a calculated one from the Open Quantum Materials Database"}, "values": {"log_moment_slope_with_log_volume": 1.55, "hydrostatic_bulk_modulus_GPa": 178}, "ground_state": {"method": "r²SCAN", "program": "dft", "energy_above_hull_meV_per_atom": 18, "magnetic_order": "ferromagnetic"}, "notes_on_the_results": {"notes": ["With 2% less and more volume (steps of 0.02 in ln V), and the shape and atoms relaxed, in the same magnetic order, the pressure changes by +3.72 and −3.39 GPa, which is a bulk modulus of 178 GPa.", "The integral of the spin density's size, which is 0.41 μB per atom, changes by −3.14% when squeezed and by +3.04% when stretched, so d ln m/d ln V is 1.55. The net moment changes by −0.048 and +0.045 μB per formula unit."]}, "run_times": {"this_property": ["r²SCAN relaxation in a fixed cell, 3 runs (6 atoms, 11×11×11 k-mesh, spin-polarised): from 10 s (1 step) to 14 s (3 steps) on 16 vCPUs (AMD EPYC), summing to 37 s."]}}